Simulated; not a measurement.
{"formula": "C22H26Br2CuN2O4", "space_group": "P-1", "property": "band gap", "method": {"name": "HSE06, without phonons or spin–orbit coupling", "program": "dft", "known_error": "In our tests on nine magnetic oxides of copper, HSE06's gap was always wider than the measured one, by 1.4 eV on average."}, "notes": ["HSE06's band edges were sought on its k-mesh, at points where the ground state's bands lie at or near their edges, and where its own levels pointed to a narrower gap. So a place that symmetry doesn't fix is usually taken from those bands, and is only rough.", "Excitations within a partly filled d shell can absorb light far below this gap.", "Coordinates of k are in the reciprocal axes of the conventional cell.", "The remaining notes are on the crystal's structure and ground state.", "r²SCAN binds monovalent Cu in oxides too weakly against divalent Cu and the metal, by about 0.1 eV for each Cu atom in our test against measurement. So it makes Cu₂O unstable against CuO and Cu, though the real one is stable.", "r²SCAN+rVV10 can choose the wrong magnetic order, or give one to a crystal that really has none."], "caution": "The crystal's structure or ground state is in some doubt; see the notes after the results.", "values": {"band_gap_eV": 3.21, "gap_type": "direct", "valence_top_at": "near k = (0.13, 0.08, 0.37)", "conduction_bottom_at": "near k = (0.13, 0.08, 0.37)", "least_direct_gap_eV": 3.21, "sizes_of_the_largest_moments_within_atomic_spheres_μB": {"Cu": 0.71}}, "structure": {"cell": {"a": 5.701, "b": 8.845, "c": 11.903, "alpha": 72.16, "beta": 81.89, "gamma": 72.08}, "sites": [["N", "2i", 0.0029, 0.7723, 0.024], ["H", "2i", -0.0066, 0.8094, 0.4672], ["H", "2i", 0.0574, 0.3763, 0.4403], ["H", "2i", 0.051, 0.0823, 0.3517], ["H", "2i", 0.0977, 0.2727, 0.2629], ["H", "2i", 0.1119, 0.5228, 0.0963], ["H", "2i", 0.1347, 0.7968, 0.7697], ["H", "2i", 0.1696, 0.3898, 0.6393], ["H", "2i", 0.2104, 0.6191, 0.4624], ["H", "2i", 0.2624, 0.1421, 0.0729], ["H", "2i", 0.3072, 0.923, 0.5019], ["H", "2i", 0.4127, 0.3784, 0.2288], ["H", "2i", 0.4647, 0.2608, 0.5073], ["H", "2i", 0.5156, 0.8174, 0.6147], ["Cu", "1a", 0, 0, 0], ["C", "2i", 0.0426, 0.7913, 0.6972], ["C", "2i", 0.0855, 0.6859, 0.5211], ["C", "2i", 0.1415, 0.6408, 0.0912], ["C", "2i", 0.2265, 0.7, 0.6161], ["C", "2i", 0.3104, 0.3853, 0.6934], ["C", "2i", 0.3271, 0.6407, 0.1614], ["C", "2i", 0.3644, 0.53, 0.6919], ["C", "2i", 0.3796, 0.7884, 0.1613], ["C", "2i", 0.4077, 0.8, 0.5534], ["C", "2i", 0.4349, 0.2336, 0.7641], ["C", "2i", 0.4569, 0.4872, 0.2334], ["O", "2i", 0.1717, 0.2557, 0.0304], ["O", "2i", 0.2706, 0.9355, 0.0969], ["Br", "2i", 0.3502, 0.0422, 0.7634]], "relaxed_in": "r²SCAN+rVV10", "starting_structure": "a measured one from the Crystallography Open Database"}, "ground_state": {"method": "r²SCAN+rVV10", "program": "dft", "energy_above_hull_meV_per_atom": 258, "band_gap_eV": 1.6, "magnetic_order": "ferromagnetic", "kind_of_order_is_decided_in_this_method": false}, "notes_on_the_results": {"notes": ["Both edges belong to the minority spin.", "The valence bands are as high at a point near k = (0.23, 0.32, 0.48), to within 0.01 eV.", "The conduction bands are as low at Γ, to within 0.01 eV.", "The remaining notes are on the crystal's structure and ground state.", "The magnetic order is undecided, since the lowest states are too close to rank with confidence.", "The gap depends on the order: in r²SCAN+rVV10 and on the same k-points, another state, with opposed spins and no net moment, has a gap that is 0.05 eV wider."]}, "run_times": {"this_property": ["HSE06 single point with band energies (57 atoms, 16 k-points, bands at 7 k-points, spin-polarised): 97 s on 32 vCPUs (Intel Xeon)."]}}